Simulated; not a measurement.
{"formula": "Sc2ZrAg6", "space_group": "C2/m", "property": "electric field gradients and quadrupole couplings", "method": {"name": "r²SCAN", "program": "dft", "known_error": "In our tests on 74 crystals, 83 quadrupole couplings of various elements lay typically 10% from the measured ones, and within 25% four times in five, though small ones can be far off."}, "notes": ["The gradients are for atoms at rest. Vzz is the tensor's principal value of largest size. A coupling is the size of eQVzz/h, for the isotope's tabulated quadrupole moment Q (Stone, IAEA, INDC(NDS)-0833, 2021). A site's number counts its element's sites in the structure's order."], "caution": "Some of these results are doubtful; see the notes after them.", "values": {"sites": {"Sc": {"Vzz_1e21_V_per_m2": 0.72, "asymmetry": 0.22, "Vzz_axis": "at 80° to its shortest bond (to Ag)", "isotope": "45Sc", "quadrupole_coupling_size_MHz": 3.85, "highest_NQR_line_MHz": 0.821}, "Zr": {"Vzz_1e21_V_per_m2": 1.97, "asymmetry": 0.94, "isotope": "91Zr", "quadrupole_coupling_size_MHz": 8.38, "highest_NQR_line_MHz": 2.24}, "Ag1": {"Vzz_1e21_V_per_m2": -3.03, "asymmetry": 0.4}, "Ag2": {"Vzz_1e21_V_per_m2": -3.62, "asymmetry": 0.79}}}, "structure": {"cell": {"a": 5.05, "b": 15.285, "c": 5.048, "beta": 119.13}, "sites": [["Sc", "4g", 0, 0.1643, 0], ["Zr", "2c", 0, 0, 0.5], ["Ag", "4i", 0.3383, 0, 0.1726], ["Ag", "8j", 0.1666, 0.3332, 0.3349]], "relaxed_in": "r²SCAN", "starting_structure": "a calculated one from the Alexandria database"}, "ground_state": {"method": "r²SCAN", "program": "dft", "energy_above_hull_meV_per_atom": 102, "magnetic_order": "none"}, "notes_on_the_results": {"notes": ["At Zr, Ag1 and Ag2, a coarser mesh of k-points may change the gradient by up to a quarter, or by 0.04 × 10²¹ V/m² where it is small.", "Where the asymmetry is near 1, Vzz's sign and axis say little."]}, "run_times": {"this_property": ["r²SCAN single point with electric field gradients, 2 runs (9 atoms): 18 s (1,404 k-points) and 95 s (2,816 k-points) on 16 vCPUs."]}}